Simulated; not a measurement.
{"formula": "Ag2CdF4", "space_group": "Cmmm", "property": "orbital make-up of the electronic states", "method": {"name": "r²SCAN, with Löwdin's projections of the states", "program": "our DFT code", "known_error": "In our tests on 61 crystals, our DFT code and VASP agreed within 0.05 eV on a centre and 1 point on a share nine times in ten, but another choice of orbitals often changes a share by 10 to 60% of itself, and typically moves a centre by 0.1 eV, or by 0.3 for an early metal's d and 0.7 for a metal's p."}, "notes": ["Our DFT code projects the states on free atoms' orbitals, made orthogonal by Löwdin's method, and our own script averages over energy, so counts and shares are approximate.", "A shell's centre is the mean energy of the middle 80% of its filled states, over all its element's atoms, and its marks are the means around their 10% and 90% points. Its count includes its share of the bonds, so a formally empty shell has one too.", "What a shell has below the lowest energy that is counted, as in the 2s bands of N, O and F, is left out, so its count can be short.", "In our tests against measurement (in arXiv:1505.05245 and arXiv:2007.11150), r²SCAN put the d states of Zn and Cd 1.6 to 3.2 eV too high.", "Energies are from the valence-band top, and states are counted down to −12 eV, or −17 for Cd 4d. A shell may have gaps between its marks, so its centre is a mean and needn't be a level. Weight in a distant band can pull a mark far out, and the centre too.", "The shares of the highest filled and the lowest empty state are means over any states that are degenerate with them. Those within 0.3 eV can differ, since a flatter band nearby can outweigh that state.", "The remaining notes are on the crystal's structure and ground state.", "r²SCAN puts Cu's and Ag's filled d levels too high, so such a compound's gap is typically 1 to 2 eV too narrow, and can close."], "caution": "Some of these results are doubtful; see the notes after them.", "values": {"filled_shells": {"Ag 4d": {"electrons_per_atom": 10.0, "centre_eV": -1.22, "lower_mark_eV": -2.8, "upper_mark_eV": -0.5}, "Cd 4d": {"electrons_per_atom": 10.0, "centre_eV": -6.97, "lower_mark_eV": -7.4, "upper_mark_eV": -4.3}, "F 2p": {"electrons_per_atom": 5.7, "centre_eV": -3.97, "lower_mark_eV": -5.5, "upper_mark_eV": -2.0}}, "shares_within_0.3_eV_of_the_valence_band_top_percent": {"Ag 4d": 74, "F 2p": 25, "the rest": 1}, "shares_within_0.3_eV_of_the_conduction_band_bottom_percent": {"F 2p": 5, "the rest": 95}, "shares_of_the_highest_filled_state_percent": {"Ag 4d": 72, "F 2p": 28}, "shares_of_the_lowest_empty_state_percent": {"F 2p": 2, "the rest": 97}}, "structure": {"cell": {"a": 6.902, "b": 9.93, "c": 3.487}, "sites": [["Ag", "4e", 0.25, 0.25, 0], ["Cd", "2c", 0.5, 0, 0.5], ["F", "4g", 0.2951, 0, 0], ["F", "4j", 0, 0.2766, 0.5]], "relaxed_in": "r²SCAN", "starting_structure": "a calculated one, made by putting other elements into a structure from the Materials Project or the Crystallography Open Database and relaxing it with the learned potential PET-OMat"}, "ground_state": {"method": "r²SCAN", "program": "our DFT code", "energy_above_hull_meV_per_atom": 83, "magnetic_order": "none"}, "notes_on_the_results": {"notes": ["The rest of the states lies in shells that aren't named, such as most elements' outer s, or in no orbital, as between the atoms. At the conduction-band bottom it is so large that the named shells are a poor description. Most metals' empty p shells aren't projected on, so their neighbours' counts and shares take in part of that weight."]}, "run_times": {"this_property": ["Our DFT code, r²SCAN single point with density of states (7 atoms, 225 k-points, 1,600-point k-mesh for the density of states): 11 s on 16 vCPUs (Intel Xeon)."]}}